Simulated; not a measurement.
{"formula": "Sc4Pt2Au", "space_group": "R-3m", "property": "plasma frequency and Fermi velocity", "method": {"name": "r²SCAN", "program": "The DFT code and BoltzTraP2 26.3.1", "known_error": "In our tests on 28 metals, its plasma frequencies missed the measured ones by 13% in the median and were mostly too high, most of all in the magnets Fe and FeSn, at 1.7 and 2.6 times the measured."}, "notes": ["BoltzTraP2 interpolated the bands from 396 irreducible k-points. The sums over the Fermi surface are at 300 K, without spin–orbit coupling. The plasma frequency is Drude's, unscreened. All electrons are taken to have one mean free path λ, which isn't calculated. Correlations that make electrons heavier are left out."], "structure": {"cell": {"a": 4.64, "c": 22.506}, "sites": [["Sc", "6c", 0, 0, 0.1287], ["Sc", "6c", 0, 0, 0.3799], ["Pt", "6c", 0, 0, 0.2499], ["Au", "3a", 0, 0, 0]], "relaxed_in": "r²SCAN", "starting_structure": "a calculated one from the Alexandria database"}, "values": {"plasma_frequency_eV": 3.16, "rms_fermi_velocity_1e5_m_per_s": 3.33, "resistivity_times_mean_free_path_1e-16_ohm_m2": 17.6, "lowest_plasma_frequency_eV": 3.09, "highest_plasma_frequency_eV": 3.29, "resistivity_times_mean_free_path_along_best_axis_1e-16_ohm_m2": 15.2, "resistivity_times_mean_free_path_along_worst_axis_1e-16_ohm_m2": 19.0}, "ground_state": {"method": "r²SCAN", "program": "dft", "energy_above_hull_meV_per_atom": 42, "magnetic_order": "none"}, "notes_on_the_results": {"notes": ["The plasma frequency is 3.09 eV in the ab plane and 3.29 along c, with a root mean square of 3.16. On their own k-mesh, these sums have 0.69 states per eV and atom at the Fermi level.", "The resistivity times λ is 19.0 × 10⁻¹⁶ Ω m² in the ab plane and 15.2 along c, with a harmonic mean of 17.6."]}, "run_times": {"this_property": ["r²SCAN single point with band energies, 2 runs (7 atoms, 392 k-points): 14 s (bands at 58 k-points) and 18 s (bands at 144 k-points) on 4 vCPUs (AMD EPYC).", "r²SCAN single point with band energies, 3 runs (7 atoms, 392 k-points): from 10 s (bands at 396 k-points) to 13 s (bands at 320 k-points) on 16 vCPUs (AMD EPYC), summing to 35 s.", "BoltzTraP2, band interpolation and Boltzmann transport, 3 runs (7 atoms, 6 bands): from 5 s (58 irreducible k-points) to 6 s (396 irreducible k-points) on 4 vCPUs (AMD EPYC), summing to 16 s.", "Together these used 13 vCPU-minutes."]}}